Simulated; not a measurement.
{"material": "amorphous Zn₆₁Sn₃₉ oxide", "nominal_atomic_percent": {"O": 58.16, "Sn": 16.32, "Zn": 25.52}, "how_its_cells_were_made": "The learned potential PET-MAD-S 1.6 cooled 6 melts of about 98 atoms (starting temperature 3100 to 3700 K) at 68 to 81 K/ps, with its pressure corrected to DFT's, to 45% of their starting temperature, and then to 300 K in a few ps. VASP, in r²SCAN+rVV10 without spin, then relaxed each glass's atoms and volume at 0 K. Springs kept the hot anions from pairing. So fast a quench leaves more disorder than a real glass has, and the composition may really crystallise or unmix.", "cell": "Number 4 of 6. One cell's values scatter about the glass's.", "atoms_in_the_cell": {"O": 57, "Sn": 16, "Zn": 25}, "structure": {"method": "A learned potential's quench, last relaxed in r²SCAN+rVV10 by our DFT code.", "cubic_cell_side_angstrom": 10.626, "positions_angstrom": {"O": [[9.79, 6.51, 9.24], [8.83, 0.37, 9.41], [7.48, 2.84, 2.29], [7.34, 1.32, 4.36], [4.41, 3.52, 8.49], [8.46, 6.44, 3.2], [5.67, 2.68, 5.86], [0.25, 10.07, 6.22], [1.27, 4.87, 9.81], [0.77, 7.16, 6.4], [9.31, 3.14, 10.28], [9.81, 0.67, 2.61], [8.18, 1.89, 7.13], [6.73, 10.51, 1.2], [9.16, 9.09, 3.84], [2.73, 1.81, 9.73], [0.05, 6.37, 1.12], [4.23, 10.31, 0.01], [4.25, 4.43, 0.43], [2.91, 5.39, 7.01], [9.05, 8.52, 1.12], [7.93, 4.06, 4.88], [0.67, 8.79, 9.24], [9.87, 3.84, 2.65], [7.26, 5.49, 0.73], [2.97, 7.17, 9.27], [2.76, 5.98, 1.8], [0.85, 0.39, 0.44], [3.31, 6.99, 4.34], [8.11, 6.84, 6.48], [4.77, 2.37, 2.76], [9.46, 4.61, 7.21], [6.25, 2.4, 10.26], [5.56, 8.17, 7.07], [0.53, 6.2, 3.71], [2.72, 2.28, 6.31], [1.92, 3.21, 2.46], [0.17, 1.8, 8.06], [5.5, 5.36, 6.5], [2.63, 10.23, 8.17], [3.95, 9.28, 3.14], [5.85, 0.43, 8.26], [5.25, 7.49, 1.46], [6.29, 7.87, 4.14], [1.83, 0.83, 3.72], [10.34, 1.83, 4.96], [3.25, 8.28, 6.52], [5.43, 6.28, 9.27], [1.01, 8.79, 3.19], [5.04, 10.44, 5.65], [7.7, 8.52, 9.48], [7.93, 9.79, 6.49], [7.34, 4.24, 8.58], [0.67, 4.19, 5.31], [5.58, 4.94, 3.29], [2.13, 8.36, 0.74], [3.25, 4.21, 4.61]], "Sn": [[8.98, 2.24, 3.53], [10.04, 7.6, 2.63], [2.7, 7.81, 2.59], [2.31, 9.99, 10.14], [1.87, 5.9, 5.3], [6.69, 0.81, 6.28], [0.19, 10.36, 4.27], [5.81, 4.39, 9.82], [6.19, 3.12, 3.94], [1.09, 6.9, 10.06], [6.54, 6.49, 2.59], [7.46, 4.9, 6.7], [4.24, 6.78, 7.71], [4.1, 3.79, 6.51], [1.83, 2.7, 4.51], [4.6, 8.58, 4.98]], "Zn": [[7.34, 8.27, 7.68], [6.93, 10.31, 9.82], [6.0, 1.7, 1.44], [2.03, 1.48, 7.89], [8.19, 6.92, 10.42], [4.62, 1.48, 9.46], [1.5, 1.43, 1.85], [1.45, 8.86, 7.16], [9.61, 5.04, 4.24], [9.49, 0.28, 7.38], [4.07, 6.5, 0.21], [3.83, 4.21, 2.41], [9.89, 6.57, 7.28], [8.35, 10.07, 2.12], [9.56, 9.27, 9.98], [7.9, 2.3, 9.04], [10.07, 4.49, 9.14], [2.79, 3.74, 9.82], [0.99, 4.89, 2.01], [10.4, 1.56, 9.98], [5.1, 9.47, 1.54], [4.42, 9.87, 7.51], [8.57, 4.09, 1.18], [7.93, 8.32, 5.1], [10.07, 2.89, 6.62]]}}, "density": {"method": "The volume that VASP's r²SCAN+rVV10 gave after the learned potential's quench.", "known_error": "It was 4% from the measured density (root mean square) in 45 oxide glasses and dense films.", "g_per_cm3": 6.15}, "thermal_conductivity": {"method": "Calculated by the harmonic theory of Allen and Feldman, in r²SCAN+rVV10 without spin, by our plane-wave PAW DFT code. That relaxed the cell's atoms again at its volume, to 0.003 eV/Å, and found its force constants by perturbation theory, at 500 eV and Γ. They were interpolated to 4×4×4 wavevectors, with the long-ranged forces of the Born charges. A mode's diffusivity sums its couplings to the others by the heat flux, and we gave that sum's delta function a Gaussian's standard deviation of 1 meV, which is four spacings of the lower half of the modes. The modes have Bose–Einstein statistics, and the structure is frozen at every temperature. Anharmonicity, the long free paths of sound waves, any electrons' heat and a film's interfaces are left out.", "known_error": "It usually reads low, and it failed its check on films. For about 55 bulk oxide glasses at room temperature, it gave a median 0.8 of the measured value, and 0.65 to 1.1 for eight in ten. About a quarter of those were measured as diffusivities, which we multiplied by our own heat capacities. For 19 oxide and nitride films the median was 0.8 too, but that range was 0.5 to 1.6, and it predicted the changes between one laboratory's films no better than assuming none. In–Zn and In–Ga–Zn oxides read 0.45 to 0.75, and no oxide of Hf or Zr could be checked. Other temperatures are nearly unchecked, and the cold values can be much lower still, as Si₃N₄'s was at 100 K.", "cautions": ["Some of these results are doubtful; see the notes after them."], "at_300_k_w_per_m_k": 0.824, "along_x_y_and_z_at_300_k_w_per_m_k": [0.808, 0.858, 0.807], "by_temperature_w_per_m_k": {"100 K": 0.455, "150 K": 0.601, "200 K": 0.704, "250 K": 0.775, "300 K": 0.824, "400 K": 0.884, "500 K": 0.917, "600 K": 0.936}, "notes_on_the_results": {"cautions": ["In this cell, some interpolated modes away from Γ are imaginary, and are left out."]}}, "dielectric_response": {"method": "Perturbation theory in r²SCAN+rVV10 by our DFT code, on a shifted 2×2×2 mesh, with the ions' part from the harmonic modes at Γ. One soft mode can dominate that part in a cell.", "known_error": "These weren't themselves checked against measurements. In 356 oxide cells both constants were a median 2% above those of a method in VASP, whose static constant erred by about 25% against measured oxides. That one was 1.6 to 1.8 times too high for five of nine films with much La or Zr, and only 0.4 to 0.6 of the four highest measured constants, those of Nb₂O₅, SrTa₂O₆, LaLuO₃ and a bismuth borate.", "electronic_dielectric_constant": 4.29, "static_dielectric_constant": 13.8, "mean_born_charges_e": {"O": -2.07, "Sn": 3.98, "Zn": 2.16}}, "run_times": ["r²SCAN+rVV10 relaxation, perturbation theory with a field and Allen–Feldman sums in our DFT code (98 atoms): 689 s on 16 vCPUs (AMD EPYC)."]}